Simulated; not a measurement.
{"formula": "AgZnIn2", "space_group": "R-3m", "property": "plasma frequency and Fermi velocity", "method": {"name": "r²SCAN", "program": "The DFT code and BoltzTraP2 26.3.1", "known_error": "In our tests on 28 metals, its plasma frequencies missed the measured ones by 13% in the median and were mostly too high, most of all in the magnets Fe and FeSn, at 1.7 and 2.6 times the measured."}, "notes": ["BoltzTraP2 interpolated the bands from 6272 irreducible k-points. The sums over the Fermi surface are at 300 K, without spin–orbit coupling. The plasma frequency is Drude's, unscreened. All electrons are taken to have one mean free path λ, which isn't calculated. Correlations that make electrons heavier are left out."], "structure": {"cell": {"a": 3.285, "c": 26.438}, "sites": [["Ag", "3a", 0, 0, 0], ["Zn", "3b", 0, 0, 0.5], ["In", "6c", 0, 0, 0.2488]], "relaxed_in": "r²SCAN", "starting_structure": "a calculated one from the Alexandria database"}, "values": {"plasma_frequency_eV": 7.98, "rms_fermi_velocity_1e5_m_per_s": 12.6, "resistivity_times_mean_free_path_1e-16_ohm_m2": 10.2, "lowest_plasma_frequency_eV": 6.47, "highest_plasma_frequency_eV": 8.63, "resistivity_times_mean_free_path_along_best_axis_1e-16_ohm_m2": 9.05, "resistivity_times_mean_free_path_along_worst_axis_1e-16_ohm_m2": 13.8}, "ground_state": {"method": "r²SCAN", "program": "dft", "energy_above_hull_meV_per_atom": 98, "magnetic_order": "none"}, "notes_on_the_results": {"notes": ["The plasma frequency is 8.63 eV in the ab plane and 6.47 along c, with a root mean square of 7.98. On their own k-mesh, these sums have 0.32 states per eV and atom at the Fermi level.", "The resistivity times λ is 9.05 × 10⁻¹⁶ Ω m² in the ab plane and 13.8 along c, with a harmonic mean of 10.2."]}, "run_times": {"this_property": ["r²SCAN single point with band energies, 6 runs (4 atoms, 675 k-points): from 12 s (bands at 111 k-points) to 24 s (bands at 320 k-points) on 4 vCPUs (Intel Xeon), summing to 2.0 min.", "r²SCAN single point with band energies, 5 runs (4 atoms, 675 k-points): from 9 s (bands at 765 k-points) to 24 s (bands at 2,091 k-points) on 16 vCPUs (Intel Xeon), summing to 82 s.", "BoltzTraP2, band interpolation and Boltzmann transport, 4 runs (4 atoms, 4 bands): from 7 s (111 irreducible k-points) to 20 s (1,914 irreducible k-points) on 4 vCPUs (AMD EPYC), summing to 43 s.", "BoltzTraP2, band interpolation and Boltzmann transport (4 atoms, 4 bands, 6,272 irreducible k-points): 2.3 min on 32 vCPUs (Intel Xeon).", "Together these used 1.8 vCPU-hours."]}}